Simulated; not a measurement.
{"formula": "ZnVCl4", "space_group": "P2/m", "property": "band gap", "method": {"name": "HSE06, without phonons or spin–orbit coupling", "program": "dft", "known_error": "In our tests on 44 magnetic insulators of 3d metals, HSE06 missed the measured gap, mostly an edge of absorption, by 0.7 eV on average, and was usually too wide."}, "notes": ["Whether the gap is direct is judged in the zone of the magnetic cell, which is twice as large as the crystal's primitive cell and folds its bands.", "Excitations within a partly filled d shell can absorb light far below this gap.", "The remaining notes are on the crystal's structure and ground state.", "r²SCAN+U+rVV10 can choose the wrong magnetic order, or give one to a crystal that really has none."], "structure": {"cell": {"a": 6.224, "b": 3.547, "c": 5.78, "beta": 90.48}, "sites": [["Zn", "1a", 0, 0, 0], ["V", "1e", 0.5, 0.5, 0], ["Cl", "2m", 0.3297, 0, 0.2382], ["Cl", "2n", 0.1638, 0.5, 0.7651]], "relaxed_in": "r²SCAN+U+rVV10 (U = 1 eV on V)", "starting_structure": "a calculated one from the Alexandria database"}, "values": {"band_gap_eV": 3.86, "gap_type": "indirect", "least_direct_gap_eV": 3.91, "sizes_of_the_largest_moments_within_atomic_spheres_μB": {"V": 2.48}}, "ground_state": {"method": "r²SCAN+U+rVV10", "program": "dft", "energy_above_hull_meV_per_atom": 6, "band_gap_eV": 3.03, "magnetic_order": "antiferromagnetic"}, "run_times": {"this_property": ["HSE06 single point with band energies (12 atoms, 3×3×3 k-mesh, bands at 9 k-points, spin-polarised): 41 s on 16 vCPUs (Intel Xeon)."]}}